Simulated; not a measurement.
{"series": "N2H4* + Cl* → NH2NH* + HCl* on Ir(111)", "what_changes": "the layer that covers the face", "about": "These values are gathered from the members' own records, and the series may have further members that aren't given here. A pair of members is compared in the methods that have both. The methods disagree on it if two put it in opposite orders, each by more than any stated margin, and it's otherwise too close to tell if one is within that margin. Signs are counted likewise. A percentage is null where the mean size is within the margin. Agreement between methods doesn't show that they're right.", "quantities": [{"quantity": "the top above the reactants, in eV", "methods_and_checks": ["Plane-wave PAW DFT. rev-vdW-DF2 made the structures and vibrations, from starts that learned potentials proposed, and r²SCAN+rVV10, optB88-vdW and RPBE are single points on those structures. optB88-vdW is close kin to rev-vdW-DF2, so their agreement shows little. RPBE has no dispersion, so it binds large fragments too weakly, to the slab and to each other. A star marks what is adsorbed. Energies are electronic, with no zero-point energy unless they say so. PET-MAD ran with D3 dispersion. A covered cell keeps its whole layer, and no barrier to getting through that is counted. Against 15 barriers of small molecules on Ru, Rh, Ir and NiAl, derived from measurements (three are those of functionals that match molecular beams, one of them RPBE), the mean absolute error was 0.41 eV (46% of the mean size) in rev-vdW-DF2, 0.50 (55%) in r²SCAN+rVV10, 0.35 (39%) in optB88-vdW and 0.16 (18%) in RPBE. On average rev-vdW-DF2 put the 7 from the gas 0.56 eV (77%) too low, the 5 splittings on the surface 0.29 eV (31%) too low and the 3 recombinations 0.28 eV (22%) too high. In rev-vdW-DF2, 29 differences between them of over 0.2 eV (0.87 on average) were 58% off, and 86% had the right sign. So rev-vdW-DF2 missed our pass mark (0.2 eV and 25%, with differences under 50% off and 85% right in sign). RPBE met it. Trends between faces are barely tested. No measured case had a halogen, a precursor or a large ligand, or was on Mo or a silicide. That check is of clean faces. Among spectators only two values were checked, water's binding among O on Ru and CO's barrier to burning among O on Rh (with 0.44 of a layer, against the measured 0.5), and the mean absolute error was 0.18 eV (20% of the mean size) in rev-vdW-DF2, 0.33 (37%) in r²SCAN+rVV10, 0.18 (21%) in optB88-vdW and 0.27 (30%) in RPBE. These are too few for a pass."], "members": [{"member": "none", "rev-vdW-DF2": 1.19, "r²SCAN+rVV10": 1.4, "optB88-vdW": 1.07, "RPBE": 0.78}, {"member": "Cl*, 8 in the cell, or 7.8 a nm²", "note": "Its own record lists doubts. ", "rev-vdW-DF2": 1.12, "r²SCAN+rVV10": 1.29, "optB88-vdW": 1.15, "RPBE": 0.73}], "agreement": {"margin": 0.05, "all methods but RPBE": {"on_each_member's_sign": {"agree": 2, "disagree": 0}, "on_each_pair's_order": {"agree": 0, "disagree": 1}}, "all methods": {"on_each_member's_sign": {"agree": 2, "disagree": 0}, "on_each_pair's_order": {"agree": 0, "disagree": 1}}, "r²SCAN+rVV10 against rev-vdW-DF2": {"on_each_member's_sign": {"agree": 2, "disagree": 0}, "on_each_pair's_order": {"agree": 1, "disagree": 0}, "mean_difference": 0.19, "mean_absolute_difference_as_percent_of_the_mean_size": 16.5, "mean_absolute_difference_in_changes_between_members_as_percent_of_their_mean_size": 57.1}, "optB88-vdW against rev-vdW-DF2": {"on_each_member's_sign": {"agree": 2, "disagree": 0}, "on_each_pair's_order": {"agree": 0, "disagree": 1}, "mean_difference": -0.045, "mean_absolute_difference_as_percent_of_the_mean_size": 6.5, "mean_absolute_difference_in_changes_between_members_as_percent_of_their_mean_size": 214.3}, "RPBE against rev-vdW-DF2": {"on_each_member's_sign": {"agree": 2, "disagree": 0}, "on_each_pair's_order": {"agree": 0, "disagree": 0, "too_close_to_tell": 1}, "mean_difference": -0.4, "mean_absolute_difference_as_percent_of_the_mean_size": 34.6, "mean_absolute_difference_in_changes_between_members_as_percent_of_their_mean_size": 28.6}}}]}